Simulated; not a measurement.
{"material": "amorphous Lu₀.₇Ba₀.₃O₁.₃₅ on 4H-SiC", "family": "amorphous insulators on GaN and silicon carbide", "design": {"channel": "4H-SiC", "host": "Lu", "guest": "Ba", "share": 0.3, "nitrogen": 0}, "what": "one cell of amorphous Lu₀.₇Ba₀.₃O₁.₃₅", "formula": "Ba12Lu28O54", "method": "Quenched from the melt with the learned potential PET-MAD, which also gave the vibrations, and relaxed with its cell in r²SCAN (our DFT code). The gap with vibrations is from one snapshot, so its difference from the gap at rest is noisy. A gap is at Γ. It passes over one filled level for every 20 anions, and up to as many empty ones that are spread over fewer than ten atoms. The optical permittivity is from r²SCAN in VASP.", "check_against_measurements": {"summary": "Barriers for holes were compared with 18 photoemission values from three groups, mostly of simple oxides on GaN. A change of insulator within one group's values was 0.63 eV off, against 1.03 eV for predicting no change, but among the metal oxides alone it was hardly better than predicting no change. Barriers for electrons failed the same check (1.6 eV off, no better than no change), and oxynitrides, the interface's own dipole and the other properties are unchecked.", "properties": {"barrier for holes": {"bar": "missed, with an error in a change of 0.63 eV, where 0.5 was allowed and predicting no change gives 1.03", "least_change_taken_as_resolved": "0.65 eV"}}, "failed": {"barrier for electrons": "an error in a change of 1.63 eV, against a bar of 0.50 and 1.60 for predicting no change"}}, "known_limit": "Against 12 measured cases on GaN and SiC, ten of this method's conduction edges were within about 0.8 eV, as often high as low. MgO's was about 3 eV too low, and that of an oxide of Al and Ti 1.5 eV too high. So a change in the barrier for electrons between insulators was no better than predicting none.", "caveats": ["By our own rule, a cell is partly crystallised if its cations' strongest Bragg peak is over half a perfect crystal's. Glassy ones have 0.15 to 0.4 of it, and some lie between.", "The hybrid's gaps of these glasses can miss those of real films by about 2 eV either way. Silica's is 9.9 eV against a measured 8.9 (Afanas'ev and Stesmans, 2000), and MgO's barriers on GaN are 2.3 eV for holes and 0.1 for electrons, against a measured 1.2 and 2.8 (Supardan and colleagues, 2019)."], "quench_ps": 13.8, "partly_crystallised": false, "density_g_cm3": 7.703, "optical_permittivity_zz": 3.602, "gap_ev": {"r2scan": 3.275, "hse06": 4.352, "dielectric_dependent_pbe0": 5.327, "dielectric_dependent_pbe0_with_vibrations": 5.329}, "cations": {"Ba": {"anions_around": 5.667, "median_bond_angstrom": 2.719}, "Lu": {"anions_around": 5.75, "median_bond_angstrom": 2.215}}, "largest_force_left_ev_angstrom": 0.053, "structure_from_learned_potential": {"lattice_angstrom": [[11.697, 0.0, 0.0], [0.0, 11.697, 0.0], [0.0, 0.0, 11.697]], "sites_fractional": [["Lu", 0.9129, 0.2891, 0.6379], ["Ba", 0.1247, 0.7902, 0.1128], ["O", 0.368, 0.6044, 0.8148], ["Ba", 0.9815, 0.3993, 0.9215], ["O", 0.6474, 0.5054, 0.6262], ["O", 0.3883, 0.972, 0.5182], ["O", 0.5502, 0.0653, 0.1003], ["Lu", 0.5109, 0.4806, 0.2592], ["O", 0.4527, 0.1529, 0.7174], ["Lu", 0.0798, 0.8994, 0.6744], ["O", 0.297, 0.9374, 0.8617], ["O", 0.96, 0.7669, 0.6773], ["Ba", 0.4826, 0.6344, 0.5943], ["Lu", 0.2102, 0.4257, 0.1264], ["O", 0.9895, 0.9555, 0.8268], ["O", 0.7237, 0.9568, 0.6575], ["O", 0.8934, 0.6444, 0.4843], ["O", 0.1863, 0.3613, 0.961], ["O", 0.5964, 0.299, 0.202], ["Lu", 0.4268, 0.8073, 0.219], ["Ba", 0.8557, 0.5847, 0.1077], ["O", 0.53, 0.2647, 0.9543], ["Lu", 0.9185, 0.7668, 0.8523], ["O", 0.4204, 0.1334, 0.2785], ["Lu", 0.3729, 0.9881, 0.7021], ["O", 0.6333, 0.4798, 0.8915], ["Lu", 0.2646, 0.7516, 0.8497], ["O", 0.5881, 0.1038, 0.4635], ["O", 0.2776, 0.907, 0.2435], ["Lu", 0.7506, 0.5421, 0.7724], ["Ba", 0.2457, 0.825, 0.4452], ["Lu", 0.934, 0.9278, 0.3202], ["Lu", 0.7814, 0.4986, 0.4987], ["Lu", 0.7694, 0.1056, 0.505], ["O", 0.4441, 0.6475, 0.2953], ["O", 0.6429, 0.7471, 0.4979], ["O", 0.2188, 0.1416, 0.4091], ["Lu", 0.6531, 0.3776, 0.038], ["O", 0.7823, 0.1526, 0.3155], ["O", 0.0567, 0.9311, 0.4821], ["Lu", 0.8565, 0.0751, 0.7801], ["Lu", 0.4453, 0.2199, 0.1179], ["Lu", 0.2228, 0.0886, 0.2317], ["O", 0.1924, 0.0522, 0.6704], ["O", 0.9564, 0.7572, 0.2669], ["O", 0.9259, 0.1019, 0.6005], ["Ba", 0.0731, 0.5831, 0.6369], ["O", 0.3048, 0.1039, 0.0602], ["O", 0.9628, 0.2223, 0.809], ["O", 0.095, 0.7335, 0.9028], ["O", 0.1849, 0.2945, 0.2402], ["O", 0.5444, 0.9005, 0.3289], ["Lu", 0.4085, 0.9558, 0.0063], ["Lu", 0.0073, 0.5893, 0.337], ["Lu", 0.1975, 0.3473, 0.42], ["O", 0.7764, 0.9543, 0.1891], ["O", 0.8687, 0.478, 0.3204], ["O", 0.7264, 0.1975, 0.7039], ["O", 0.8234, 0.3535, 0.0937], ["O", 0.369, 0.3274, 0.4748], ["Ba", 0.517, 0.6445, 0.9832], ["Lu", 0.6429, 0.8562, 0.7778], ["Lu", 0.5967, 0.1468, 0.8348], ["Lu", 0.8123, 0.7883, 0.5676], ["Lu", 0.3962, 0.1445, 0.451], ["O", 0.7935, 0.3062, 0.4939], ["O", 0.6359, 0.452, 0.389], ["O", 0.6355, 0.5347, 0.1401], ["O", 0.7365, 0.7127, 0.7241], ["O", 0.8861, 0.4635, 0.672], ["O", 0.7597, 0.8275, 0.9249], ["O", 0.2181, 0.7853, 0.6686], ["O", 0.0848, 0.5559, 0.1653], ["Lu", 0.6827, 0.9476, 0.0343], ["Ba", 0.3742, 0.393, 0.8545], ["Ba", 0.5708, 0.3147, 0.5802], ["Lu", 0.6133, 0.0649, 0.2735], ["O", 0.8826, 0.5915, 0.8954], ["O", 0.552, 0.8298, 0.0919], ["O", 0.3362, 0.7796, 0.0339], ["O", 0.1456, 0.5283, 0.4363], ["O", 0.791, 0.9282, 0.4381], ["O", 0.0745, 0.2951, 0.5483], ["Ba", 0.1587, 0.1184, 0.8825], ["Ba", 0.8911, 0.1395, 0.1126], ["O", 0.3944, 0.4171, 0.1198], ["Ba", 0.6954, 0.7469, 0.2927], ["Lu", 0.5695, 0.9171, 0.5118], ["Lu", 0.0968, 0.1112, 0.5329], ["Lu", 0.7549, 0.3345, 0.2992], ["O", 0.7548, 0.0897, 0.9323], ["O", 0.0497, 0.0221, 0.2093], ["O", 0.5428, 0.9741, 0.8797], ["O", 0.4944, 0.843, 0.6742]]}, "structure_after_r2scan": {"lattice_angstrom": [[11.525, 0.139, 0.024], [0.139, 11.465, -0.071], [0.024, -0.071, 12.094]], "sites_fractional": [["Lu", 0.9226, 0.3022, 0.6206], ["Ba", 0.1295, 0.7746, 0.1122], ["O", 0.3865, 0.5891, 0.8257], ["Ba", 0.9466, 0.38, 0.9231], ["O", 0.6392, 0.5087, 0.6487], ["O", 0.407, 0.9903, 0.5312], ["O", 0.561, 0.0816, 0.0853], ["Lu", 0.468, 0.4684, 0.2922], ["O", 0.4514, 0.1789, 0.7497], ["Lu", 0.1136, 0.8856, 0.6943], ["O", 0.3104, 0.9315, 0.8548], ["O", 0.9842, 0.7617, 0.6758], ["Ba", 0.4735, 0.6397, 0.6045], ["Lu", 0.1737, 0.4002, 0.1289], ["O", 0.9835, 0.9603, 0.8137], ["O", 0.7355, 0.9649, 0.6468], ["O", 0.912, 0.6503, 0.4799], ["O", 0.1595, 0.3352, 0.9675], ["O", 0.5761, 0.3056, 0.2206], ["Lu", 0.4254, 0.7985, 0.2183], ["Ba", 0.8467, 0.6029, 0.0788], ["O", 0.5154, 0.2941, 0.9705], ["Lu", 0.928, 0.7705, 0.8419], ["O", 0.4189, 0.1097, 0.2672], ["Lu", 0.3932, 0.0065, 0.7115], ["O", 0.7001, 0.4929, 0.9296], ["Lu", 0.28, 0.7442, 0.8526], ["O", 0.5963, 0.1053, 0.4501], ["O", 0.2709, 0.8907, 0.2488], ["Lu", 0.7645, 0.5504, 0.7731], ["Ba", 0.2693, 0.831, 0.4537], ["Lu", 0.9054, 0.9183, 0.2847], ["Lu", 0.7644, 0.5278, 0.5074], ["Lu", 0.7808, 0.113, 0.4761], ["O", 0.423, 0.6531, 0.3223], ["O", 0.6697, 0.7297, 0.5054], ["O", 0.2199, 0.1282, 0.4082], ["Lu", 0.6395, 0.3937, 0.0648], ["O", 0.7849, 0.1543, 0.3042], ["O", 0.0827, 0.9206, 0.5228], ["Lu", 0.8549, 0.088, 0.7622], ["Lu", 0.4342, 0.2222, 0.1249], ["Lu", 0.2128, 0.0737, 0.2317], ["O", 0.2079, 0.0569, 0.6853], ["O", 0.9297, 0.7458, 0.242], ["O", 0.925, 0.1157, 0.5844], ["Ba", 0.0815, 0.576, 0.6114], ["O", 0.2985, 0.0952, 0.0661], ["O", 0.9717, 0.2306, 0.7813], ["O", 0.1071, 0.7603, 0.8992], ["O", 0.136, 0.2649, 0.2365], ["O", 0.5453, 0.8896, 0.3319], ["Lu", 0.4133, 0.9552, 0.0034], ["Lu", 0.9904, 0.5859, 0.3237], ["Lu", 0.1883, 0.3359, 0.4001], ["O", 0.771, 0.9592, 0.1763], ["O", 0.8354, 0.5, 0.3262], ["O", 0.7144, 0.2198, 0.733], ["O", 0.8068, 0.3571, 0.1247], ["O", 0.3737, 0.3362, 0.4272], ["Ba", 0.54, 0.6571, 0.9726], ["Lu", 0.6582, 0.8651, 0.7679], ["Lu", 0.5997, 0.1655, 0.8628], ["Lu", 0.8433, 0.8013, 0.5635], ["Lu", 0.4053, 0.1463, 0.4312], ["O", 0.7856, 0.3125, 0.4917], ["O", 0.6156, 0.4697, 0.4034], ["O", 0.588, 0.5462, 0.1533], ["O", 0.7668, 0.7231, 0.7193], ["O", 0.8831, 0.4786, 0.6534], ["O", 0.7556, 0.8032, 0.9283], ["O", 0.2469, 0.7552, 0.6714], ["O", 0.0582, 0.5458, 0.1517], ["Lu", 0.6901, 0.9481, 0.0215], ["Ba", 0.3472, 0.3761, 0.8551], ["Ba", 0.5734, 0.3112, 0.595], ["Lu", 0.6136, 0.0512, 0.2602], ["O", 0.9184, 0.589, 0.8772], ["O", 0.5514, 0.8447, 0.0938], ["O", 0.3427, 0.777, 0.032], ["O", 0.1377, 0.5143, 0.4051], ["O", 0.7968, 0.9284, 0.4281], ["O", 0.0888, 0.3007, 0.5451], ["Ba", 0.1472, 0.1073, 0.8901], ["Ba", 0.8977, 0.1548, 0.1201], ["O", 0.3515, 0.3978, 0.1608], ["Ba", 0.6792, 0.6991, 0.301], ["Lu", 0.5873, 0.9147, 0.5072], ["Lu", 0.1098, 0.1041, 0.547], ["Lu", 0.7379, 0.3456, 0.3092], ["O", 0.7697, 0.09, 0.9277], ["O", 0.044, 0.0006, 0.2004], ["O", 0.5509, 0.9793, 0.8757], ["O", 0.5121, 0.8477, 0.6703]]}, "run_times": ["r²SCAN and HSE06 on the channel's crystal in our DFT code (8 atoms): 8 s on 16 vCPUs (Intel Xeon).", "melt, quench and vibrations of the glass with PET-MAD, 6 runs (94 atoms): 1,354 to 1,436 s each on 4 vCPUs (AMD EPYC).", "r²SCAN relaxation of the glass in our DFT code, 6 runs (94 atoms): 343 to 1,235 s each on 16 vCPUs (AMD EPYC, Intel Xeon).", "levels of the glass in our DFT code, once with HSE06 and twice with dielectric-dependent PBE0, 6 runs (94 atoms): 731 to 1,010 s each on 16 vCPUs (Intel Xeon).", "melt and quench of the insulator on the channel with PET-MAD, 10 runs (274 atoms): 994 to 2,173 s each on 16 vCPUs (AMD EPYC).", "r²SCAN relaxation of the stack in our DFT code, 10 runs (370 atoms): 342 to 530 s each on 16 vCPUs (AMD EPYC, Intel Xeon)."]}